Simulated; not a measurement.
{"formula": "Y4Ga2Sn5", "space_group": "P2/m", "property": "Mössbauer parameters", "of": {"nucleus": "119Sn"}, "method": {"name": "r²SCAN", "program": "dft", "known_error": "In our tests its isomer shifts missed 27 measured ones by 0.12 mm/s on average, and its splittings were typically a quarter off, and too large for tin(II)."}, "notes": ["The parameters are for atoms at rest. Velocities are for the γ ray of 23.87 keV. The splitting has the sign of eQVzz, for the excited level's tabulated quadrupole moment Q of −132 mb (Stone, IAEA, INDC(NDS)-0833, 2021). A site's number counts its element's sites in the structure's order.", "The isomer shift is against CaSnO₃ or SnO₂, from the density at the nucleus by a straight line that is fitted to the measured shifts of 27 sites. How well it ranks similar crystals hasn't been tested.", "Spin–orbit coupling is left out, which can move the gradients at and beside Sn. In our tests it moved some heavy elements' by next to nothing, and Bi's in Bi₂Se₃ by over half.", "Where the asymmetry is near 1, the signs and Vzz's axis say little."], "values": {"sites": {"Sn1": {"isomer_shift_mm_per_s": 2.29, "quadrupole_splitting_mm_per_s": -2.54, "Vzz_1e21_V_per_m2": 28.4, "asymmetry": 0.69, "Vzz_axis": "at 44° to its shortest bond (to Sn)"}, "Sn2": {"isomer_shift_mm_per_s": 2.02, "quadrupole_splitting_mm_per_s": 1.3, "Vzz_1e21_V_per_m2": -13.9, "asymmetry": 0.88, "Vzz_axis": "along b"}, "Sn3": {"isomer_shift_mm_per_s": 1.92, "quadrupole_splitting_mm_per_s": 1.09, "Vzz_1e21_V_per_m2": -12.8, "asymmetry": 0.39, "Vzz_axis": "along b"}}, "mean_isomer_shift_mm_per_s": 2.03}, "structure": {"cell": {"a": 7.369, "b": 4.273, "c": 8.801, "beta": 91.5}, "sites": [["Y", "2m", 0.2641, 0, 0.5983], ["Y", "2m", 0.2784, 0, 0.1371], ["Ga", "2n", 0.4149, 0.5, 0.3775], ["Sn", "1b", 0, 0.5, 0], ["Sn", "2n", 0.0517, 0.5, 0.3406], ["Sn", "2n", 0.375, 0.5, 0.8675]], "relaxed_in": "r²SCAN", "starting_structure": "a calculated one from the Alexandria database"}, "ground_state": {"method": "r²SCAN", "program": "dft", "energy_above_hull_meV_per_atom": 34, "magnetic_order": "none"}, "notes_on_the_results": {"notes": ["By Löwdin's projections, Sn1's valence shell holds 1.44 s and 2.73 p electrons, of which the p orbital along the axis of Vzz holds 0.67 electrons, and the two across it 1.03 each on average; Sn2's valence shell holds 1.35 s and 2.85 p electrons, of which the p orbital along the axis of Vzz holds 1.12 electrons, and the two across it 0.87 each on average; Sn3's valence shell holds 1.32 s and 2.88 p electrons, of which the p orbital along the axis of Vzz holds 1.12 electrons, and the two across it 0.88 each on average. These counts move charge from anions to cations, so they compare only between sites with like neighbours, and to about 0.03 electron. In our tests such counts followed large changes of a gradient, but not always those of about 10%. In a few test crystals an s electron was worth about +3.6 mm/s of shift, and a p electron −0.4."]}, "run_times": {"this_property": ["r²SCAN single point with electric field gradients, 2 runs (11 atoms): 13 s (320 k-points) and 25 s (672 k-points) on 16 vCPUs (AMD EPYC).", "r²SCAN single point (11 atoms, 320 k-points): 18 s on 16 vCPUs (AMD EPYC).", "Together these used 15 vCPU-minutes."]}}